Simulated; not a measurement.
{"material": "amorphous ZnSnO₃", "defect": "Hf in place of Sn", "method": "These results are calculated by density functional theory, in the hybrid HSE06 unless a key names another functional. The film is modelled by 6 periodic cells, with no surface, which were chosen from 8 for a low energy and a wide gap. First the learned potential PET-MAD-S 1.6 quenched them from the melt at about 60 K/ps, with springs to keep hot anions from pairing. r²SCAN then aged each by keeping whichever of over 100 local disturbances lowered it, and r²SCAN+rVV10 relaxed it to zero stress. Plain r²SCAN then relaxed its atoms once more. Each site is a random Sn atom of a cell. The film only relaxes about the defect, and isn't melted or annealed with it, so an impurity that was there during growth may be bonded otherwise. Our plane-wave PAW DFT code relaxed each charge at fixed volume and spin, first in r²SCAN (500 eV) from distorted starts and from the neighbouring charges' structures, and then in HSE06 (450 eV) from the best of those, at the k-point (¼, ¼, ¼), with Γ too for the band edges. Spin–orbit coupling and zero-point motion are left out. Charged cells have Kumagai and Oba's correction, and vertical levels that of Gake et al., both in our own code, with the film's dielectric constants from perturbation theory in r²SCAN, at Γ in one to three of its cells.", "known_error": "In our tests, mostly on vacancies, H and main-group guests in oxides and nitrides, a site's thermodynamic level in HSE06 moved by 0.05 eV in VASP at the same structures (root mean square), by 0.2 in a cell four times as large, and by 0.2 with 60% more starts, which moved a mean of six sites by 0.1. Most hardly moved, and a few by 1 eV or more. Those starts moved HSE06's vertical levels by 0.4 eV, and formation energies in both HSE06 and r²SCAN by 0.2, apart from two sites in Si₃N₄. Where we compared them, HSE06's gaps of such cells lay from about 1.5 eV under measured ones (SiO₂ and AlN) to about 1 over (Nb₂O₅), so whether a level near an edge is in a real film's gap isn't settled.", "check_against_measurements": "In HSE06, eleven vertical levels in amorphous oxides were 0.9 eV from measured absorption, photoemission and detrapping energies (root mean square), which misses our bar of 0.6, though an absorption also has the attraction that these leave out. The error in a change was 1.2 eV, against 2.1 for predicting none. HSE06's thermodynamic levels in two silicate glasses failed against redox potentials in melts: under 80% of pairs were in order, and changes were worse than predicting none. A melt compensates each charge and these cells don't, and the errors follow the defect's charge, by about 1 eV for each unit.", "definitions": "A level is the Fermi level at which two relaxed charges are equal in energy, whatever barrier lies between them. A vertical level keeps the atoms of its first charge, and has no attraction between electron and hole. Each method's edges are its own highest filled and lowest empty levels of the same cell with nothing added. They can be tail states, and they and the film's own traps can lie on the miscoordinated atoms that a fast quench leaves. U is the level at which a charge gains an electron less that at which it loses one. It is given only at sites where every carrier is on or beside the defect, and the spin on the Hf changes in both steps with no bond between anions made or broken, so its mean needn't be the difference of the mean levels. A carrier counts as spread if under about half of it lies in a sphere of 15 atoms' volume. So small a cell can't hold a shallow, hydrogen-like state. A state with no unpaired electron is spin-restricted. Each method has its own state of each charge, which is the lowest that it found, except that one with a spread carrier has to be 0.7 eV lower to count, and one with a carrier trapped elsewhere 0.5 eV. Charges that weren't tried can be lower, as the film itself can trap further carriers. A bond is any contact within 0.45 Å of the covalent radii's sum that no third atom bridges at over 80°. Formation energies have the Fermi level at the method's own valence edge, and exchange atoms with hcp Hf and grey Sn. They leave out what the glass itself gained, where undoing the defect shows a gain. If the Hf held all the change, its formal valence would be the charge plus 4. An atom's spin or share is that in its Voronoi cell.", "charges_tried": ["+1", "0", "−1"], "site": "3 of 6", "place_angstrom": [2.69, 2.49, 2.64], "bonds_of_the_Sn_that_was_there_in_r2scan": "O at 1.98, O at 2.02, O at 2.05, O at 2.05, O at 2.06 Å", "the_host_cells_atoms_by_number_of_bonds_in_r2scan": {"O": {"2": 1, "3": 41, "4": 21}, "Sn": {"5": 8, "6": 13}, "Zn": {"3": 1, "4": 14, "5": 4, "6": 2}}, "structure_before_relaxing_made_from_the_r2scan_host": {"lattice_angstrom": [[10.747, 0.144, -0.182], [0.147, 10.526, 0.049], [-0.184, 0.046, 11.18]], "positions_angstrom": {"O1": [6.82, 2.32, 3.03], "O2": [4.35, 3.52, 1.99], "O3": [1.56, 0.94, 6.04], "O4": [7.08, 4.97, 2.16], "O5": [7.14, 5.18, 10.19], "O6": [6.42, 7.55, 11.11], "O7": [0.71, 6.9, 3.34], "O8": [3.23, 8.12, 7.2], "O9": [0.74, 7.63, 8.94], "O10": [10.51, 2.65, 7.23], "O11": [6.97, 9.9, 4.93], "O12": [10.38, 9.88, 4.13], "O13": [8.14, 3.71, 7.45], "O14": [9.22, 7.09, 1.08], "O15": [3.57, 2.72, 4.44], "O16": [8.65, 7.45, 4.79], "O17": [3.98, 8.42, 2.37], "O18": [5.56, 3.56, 8.51], "O19": [9.0, 10.28, 1.5], "O20": [3.34, 8.8, 10.35], "O21": [5.9, 2.5, 5.88], "O22": [1.92, 6.29, 5.55], "O23": [2.6, 9.15, 4.46], "O24": [1.3, 2.21, 9.91], "O25": [6.49, 4.95, 4.73], "O26": [5.84, 9.94, 0.78], "O27": [9.66, 2.1, 3.39], "O28": [3.05, 2.8, 7.58], "O29": [10.32, 4.84, 9.75], "O30": [8.89, 2.28, 9.84], "O31": [3.14, 5.52, 3.11], "O32": [10.57, 8.87, 6.55], "O33": [1.15, 9.35, 1.92], "O34": [1.94, 5.27, 8.32], "O35": [4.54, 6.24, 0.67], "O36": [6.33, 1.92, 11.17], "O37": [4.6, 0.31, 3.54], "O38": [4.3, 4.94, 6.59], "O39": [1.01, 3.81, 4.9], "O40": [1.94, 10.29, 8.63], "O41": [1.55, 3.63, 1.38], "O42": [9.92, 10.72, 8.69], "O43": [3.38, 4.0, 10.57], "O44": [7.91, 9.71, 10.26], "O45": [10.13, 5.88, 6.5], "O46": [10.47, 9.08, 10.67], "O47": [4.6, 10.59, 6.8], "O48": [6.67, 6.29, 7.18], "O49": [10.79, 1.36, 0.62], "O50": [6.79, 7.93, 2.67], "O51": [8.1, 8.82, 7.16], "O52": [8.65, 0.95, 5.89], "O53": [4.24, 0.82, 9.42], "O54": [1.63, 6.42, 0.53], "O55": [9.17, 5.02, 3.72], "O56": [5.76, 8.98, 8.79], "O57": [9.34, 3.94, 0.85], "O58": [4.66, 6.38, 8.94], "O59": [1.47, 1.1, 3.34], "O60": [4.83, 7.46, 4.8], "O61": [6.83, 0.99, 8.24], "O62": [3.39, 1.13, 1.27], "O63": [8.62, 7.1, 9.06], "Sn64": [8.69, 1.75, 7.75], "Sn65": [4.8, 8.21, 0.55], "Sn66": [8.45, 3.46, 2.54], "Sn67": [10.47, 0.45, 2.45], "Sn68": [0.3, 7.62, 1.49], "Sn69": [7.52, 6.29, 3.62], "Sn70": [10.86, 5.73, 4.62], "Sn71": [1.47, 1.63, 7.98], "Sn72": [6.08, 0.25, 10.08], "Sn73": [10.66, 3.22, 10.93], "Sn74": [2.84, 7.24, 4.0], "Sn75": [9.73, 8.71, 8.5], "Sn76": [3.09, 5.03, 1.15], "Sn77": [3.8, 9.54, 8.42], "Sn78": [9.28, 0.36, 10.7], "Sn79": [6.56, 6.97, 9.16], "Sn80": [8.96, 9.43, 5.39], "Sn81": [5.5, 9.03, 3.79], "Sn82": [6.33, 4.29, 6.68], "Sn83": [3.76, 4.58, 8.67], "Zn84": [6.49, 9.94, 7.06], "Zn85": [1.63, 7.0, 7.34], "Zn86": [8.45, 6.78, 6.69], "Zn87": [1.22, 9.57, 5.7], "Zn88": [3.29, 12.52, 10.73], "Zn89": [3.48, 0.83, 5.2], "Zn90": [1.49, 9.11, 10.17], "Zn91": [2.88, 10.1, 2.59], "Zn92": [0.2, 2.08, 5.11], "Zn93": [7.9, 8.67, 1.0], "Zn94": [4.91, 1.86, 7.58], "Zn95": [9.08, 5.74, -0.34], "Zn96": [4.62, 6.89, 6.7], "Zn97": [2.78, 4.05, 5.71], "Zn98": [1.08, 5.97, 9.87], "Zn99": [5.31, 3.67, 3.74], "Zn100": [6.99, 3.27, 9.94], "Zn101": [7.03, 1.41, 4.76], "Zn102": [5.46, 1.4, 1.66], "Zn103": [10.04, 4.49, 7.8], "Zn104": [6.26, 5.5, 0.57], "Hf105": [2.69, 2.49, 2.64]}}, "gap_in_hse06_ev": 2.51, "gap_in_r2scan_ev": 1.28, "levels": [{"charges": "+1/0", "above_valence_edge_in_hse06_ev": 1.06, "below_conduction_edge_in_hse06_ev": 1.45, "above_valence_edge_in_r2scan_ev": 0.26, "notes_on_hse06": ["Here the spin changes on the atoms beside the Hf, and hardly on the Hf itself."]}, {"charges": "0/−1", "above_valence_edge_in_hse06_ev": null, "below_conduction_edge_in_hse06_ev": null, "notes_on_hse06": ["Here there is no value, as a carrier is spread over the cell at charge −1."]}], "vertical_levels": [{"from_charge": "+1", "to_charge": "0", "above_valence_edge_in_hse06_ev": 2.97, "below_conduction_edge_in_hse06_ev": -0.46, "notes_on_hse06": ["Here it lies within the conduction band."]}, {"from_charge": "0", "to_charge": "+1", "above_valence_edge_in_hse06_ev": -0.19, "below_conduction_edge_in_hse06_ev": 2.7, "notes_on_hse06": ["Here it lies within the valence band."]}], "states_in_hse06": [{"charge": "+1", "unpaired_electrons": 1, "carriers": "on or beside the defect", "lowest_of_the_charges_tried_at_fermi_levels": "below 1.06 eV", "formation_energy_in_r2scan_ev": -5.7, "correction_included_in_hse06_ev": 0.22, "bonds_of_the_added_Hf": "O at 1.99, O at 2.02, O at 2.10, O at 2.14, O at 2.24, O at 2.27, O at 2.53 Å", "atoms_with_most_spin": [{"atom": "O2", "spin": 0.5, "from_the_added_atom_angstrom": 2.1, "bonds": "Hf at 2.14, Zn at 2.17, Sn at 2.19 Å"}, {"atom": "O62", "spin": 0.48, "from_the_added_atom_angstrom": 2.2, "bonds": "Zn at 1.96, Zn at 2.03, Hf at 2.24 Å"}], "unpaired_electrons_tried_in_either_method": [1], "starts": {"HSE06": 3, "r²SCAN": 14}, "largest_force_ev_per_angstrom": 0.023, "relaxed_positions_of_atoms_that_moved_over_0.15_angstrom": {"O2": [4.22, 3.55, 2.04], "O15": [3.61, 2.8, 4.55], "O22": [1.95, 6.1, 5.52], "O23": [2.53, 8.98, 4.52], "O31": [2.93, 5.36, 3.03], "O37": [4.49, 0.23, 3.6], "O39": [1.04, 3.7, 4.58], "O41": [1.45, 3.73, 1.27], "O45": [10.12, 5.78, 6.38], "O62": [3.47, 1.64, 1.43], "Sn76": [3.02, 5.06, 1.02], "Zn91": [2.81, 10.09, 2.84], "Zn92": [0.04, 2.04, 5.21], "Zn99": [5.36, 3.54, 3.88], "Hf105": [2.39, 2.9, 2.94]}}, {"charge": "0", "unpaired_electrons": 0, "lowest_of_the_charges_tried_at_fermi_levels": "above 1.06 eV", "formation_energy_in_r2scan_ev": -5.45, "bonds_of_the_added_Hf": "O at 1.99, O at 2.02, O at 2.07, O at 2.12, O at 2.14, O at 2.57, O at 2.84 Å", "unpaired_electrons_tried_in_either_method": [0], "starts": {"HSE06": 1, "r²SCAN": 7}, "largest_force_ev_per_angstrom": 0.032, "relaxed_positions_of_atoms_that_moved_over_0.15_angstrom": {"O39": [1.09, 3.74, 4.65], "O62": [3.3, 1.28, 1.41], "Zn102": [5.35, 1.64, 1.63], "Hf105": [2.54, 2.68, 2.81]}}, {"charge": "−1", "unpaired_electrons": 1, "carriers": "some spread over the cell", "bonds_of_the_added_Hf": "O at 1.98, O at 2.02, O at 2.07, O at 2.12, O at 2.14, O at 2.57, O at 2.84 Å", "atoms_with_most_spin": [{"atom": "Sn69", "spin": 0.03, "from_the_added_atom_angstrom": 6.2, "bonds": "O at 1.99, O at 2.01, O at 2.02, O at 2.04, O at 2.09 Å"}], "unpaired_electrons_tried_in_either_method": [1], "starts": {"HSE06": 2, "r²SCAN": 7}, "largest_force_ev_per_angstrom": 0.027, "relaxed_positions_of_atoms_that_moved_over_0.15_angstrom": {"O39": [1.09, 3.73, 4.65], "O62": [3.28, 1.27, 1.4], "Zn102": [5.35, 1.59, 1.65], "Hf105": [2.54, 2.67, 2.8]}}]}